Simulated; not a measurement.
{"formula": "YTa2Al4", "space_group": "I4/mmm", "property": "relaxed structure and formation energy", "method": {"name": "r²SCAN", "program": "dft", "known_error": "On alloys and other crystals with few anions or none in our tests, it missed measured formation enthalpies by 0.05 eV per atom and volumes by 1.5% on average. Its competing phases and elements may have used one too. Put on one zero, their energies agreed within 0.13 meV per atom in nine of ten, but about one magnetic run in fifty ended in another state."}, "notes": ["A learned potential took the relaxation's first steps, and DFT finished it. No distortion of lower symmetry was looked for, except any that an order of spins or orbitals brings, so the crystal may be unstable against one.", "The values with spin–orbit coupling rest on a further run, with no atom moved. All the others leave it out.", "The hull is built from a list of measured and predicted phases of these elements, in the same method. Most of those were relaxed by a learned potential and then loosely by DFT, which in a few left the potential's cell as it was.", "In our tests the cohesive energies of 22 transition metals missed by 0.4 eV per atom on average, and a compound carries its elements' errors in proportion.", "The states at the Fermi level are averaged over about 0.1 eV.", "Our list of phases has no other structure of this formula, so none was compared."], "structure": {"cell": {"a": 6.859, "c": 5.459}, "sites": [["Y", "2a", 0, 0, 0], ["Ta", "4d", 0, 0.5, 0.25], ["Al", "8h", 0.306, 0.306, 0]], "relaxed_in": "r²SCAN", "before_relaxation": {"source": "a calculated one, made by putting other elements into a structure from the Materials Project or the Crystallography Open Database and relaxing it with the learned potential PET-OMat", "space_group": "I4/mmm", "cell": {"a": 6.9, "c": 5.481}, "sites": [["Y", "2a", 0, 0, 0], ["Ta", "4d", 0, 0.5, 0.25], ["Al", "8h", 0.3041, 0.3041, 0]]}}, "values": {"formation_energy_eV_per_atom": -0.43, "energy_above_hull_meV_per_atom": 6, "cohesive_energy_eV_per_atom": 5.34, "band_gap_eV": 0.0, "states_at_fermi_level_per_eV_per_atom": 0.38, "unenhanced_sommerfeld_coefficient_mJ_per_K2_per_mol_of_atoms": 0.9, "density_g_per_cm3": 7.23, "volume_Å3_per_atom": 18.34, "magnetic_order": "none", "formation_energy_with_spin_orbit_eV_per_atom": -0.433, "band_gap_with_spin_orbit_eV": 0.0, "states_at_fermi_level_with_spin_orbit_per_eV_per_atom": 0.39, "dimensions_of_bonding": 3, "is_polar": false, "nearest_neighbours_Å": {"Al–Al": 2.66, "Ta–Ta": 2.73, "Y–Al": 2.97}, "neighbours": {"Y": "12 Al (4 at 2.97 and 8 at 3.32 Å) and 8 Ta at 3.69 Å", "Ta": "2 Ta at 2.73 Å, 8 Al at 2.84 Å and 4 Y at 3.69 Å", "Al": "4 Al (2 at 2.66 and 2 at 2.94 Å), 4 Ta at 2.84 Å and 3 Y (1 at 2.97 and 2 at 3.32 Å)"}, "lowest_mixture_of_other_formulas": [{"formula": "YAl2", "space_group": "Fd-3m", "share_of_atoms": 0.429, "formation_energy_eV_per_atom": -0.581, "structure_is_from": "the Materials Project"}, {"formula": "Ta2Al", "space_group": "P4_2/mnm", "share_of_atoms": 0.343, "formation_energy_eV_per_atom": -0.302, "structure_is_from": "the Materials Project"}, {"formula": "TaAl3", "space_group": "I4/mmm", "share_of_atoms": 0.229, "formation_energy_eV_per_atom": -0.369, "structure_is_from": "the Materials Project"}], "energy_above_that_mixture_meV_per_atom": 6}, "notes_on_the_results": {"notes": ["The formation energy is relative to hcp Y (ferromagnetic in r²SCAN, unlike the real metal; the moments lower it by about 40 meV per atom), bcc Ta and fcc Al.", "The relaxed crystal is itself among the listed phases, one from Alexandria.", "No lower state came from starting with parallel or opposed spins."]}, "run_times": {"relaxation_and_ground_state": ["The learned potential PET-MAD, first guess at the structure, which DFT may not use (7 atoms): 14 s on 4 vCPUs (AMD EPYC).", "r²SCAN single point, 10 runs: from 8 s (7 atoms, 96 k-points, spin-polarised) to 23 s (14 atoms, 128 k-points, spin-polarised, light settings) on 4 vCPUs (AMD EPYC), summing to 2.1 min.", "r²SCAN single point (14 atoms, 128 k-points, spin-polarised, light settings): 12 s on 16 vCPUs (AMD EPYC).", "r²SCAN relaxation (7 atoms, 7×7×7 k-mesh, 5 steps): 13 s on 4 vCPUs (AMD EPYC).", "r²SCAN single point with band energies (7 atoms, 7×7×7 k-mesh, bands at 163 k-points): 13 s on 4 vCPUs (AMD EPYC).", "r²SCAN single point with density of states (7 atoms, 6×6×6 k-mesh, 12×12×12 k-mesh for the density of states): 15 s on 4 vCPUs (AMD EPYC).", "r²SCAN+SOC single point with density of states (7 atoms, 6×6×6 k-mesh, 12×12×12 k-mesh for the density of states): 14 s on 16 vCPUs (AMD EPYC).", "Together these used 19 vCPU-minutes."]}}